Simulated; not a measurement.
{"series": "Loss of NH2Me from MCl3(NH2Me) as a neutral molecule, in the gas", "what_changes": "the central atom, M", "about": "These values are gathered from the members' own records, and the series may have further members that aren't given here. A pair of members is compared in the methods that have both. The methods disagree on it if two put it in opposite orders, each by more than any stated margin, and it's otherwise too close to tell if one is within that margin. Signs are counted likewise. A percentage is null where the mean size is within the margin. Agreement between methods doesn't show that they're right.", "quantities": [{"quantity": "the reaction's enthalpy at 298 K, in kJ/mol", "methods_and_checks": ["Single points, in Gaussian bases, on PBE0-D3(BJ) structures, with shared vibrational and spin–orbit terms. CCSD(T) is in a triple-zeta basis, with MP2's correction to quadruple zeta. A member may never have been made. The check that follows covers only the members that are marked as within it. On 25 measured binding enthalpies of neutral ligands (mostly CO on transition metals, and amines and ethers on group 13), ωB97M-V is off by a mean of 13 kJ/mol (12%), and misses the marks that were set beforehand."], "members": [{"member": "ScCl3(NH2Me)", "ωB97M-V": 166.2, "PBE0-D3(BJ)": 165.5, "r²SCAN-D4": 165.3, "ωB97M(2)": 171.3, "CCSD(T)": 177.7}, {"member": "YCl3(NH2Me)", "ωB97M-V": 154.8, "PBE0-D3(BJ)": 153.9, "r²SCAN-D4": 153.6, "ωB97M(2)": 157.4, "CCSD(T)": 159.1}, {"member": "LaCl3(NH2Me)", "ωB97M-V": 128.0, "PBE0-D3(BJ)": 126.6, "r²SCAN-D4": 123.7, "ωB97M(2)": 131.3, "CCSD(T)": 132.3}, {"member": "BCl3(NH2Me)", "note": "It's within the check.", "ωB97M-V": 126.8, "PBE0-D3(BJ)": 129.2, "r²SCAN-D4": 122.6, "ωB97M(2)": 128.5, "CCSD(T)": 127.8}, {"member": "AlCl3(NH2Me)", "note": "It's within the check.", "ωB97M-V": 173.1, "PBE0-D3(BJ)": 175.0, "r²SCAN-D4": 174.4, "ωB97M(2)": 174.3, "CCSD(T)": 173.0}, {"member": "GaCl3(NH2Me)", "note": "It's within the check.", "ωB97M-V": 146.0, "PBE0-D3(BJ)": 145.8, "r²SCAN-D4": 148.0, "ωB97M(2)": 149.0, "CCSD(T)": 149.2}, {"member": "InCl3(NH2Me)", "note": "It's within the check.", "ωB97M-V": 135.8, "PBE0-D3(BJ)": 133.4, "r²SCAN-D4": 136.2, "ωB97M(2)": 138.4, "CCSD(T)": 137.2}, {"member": "SbCl3(NH2Me)", "ωB97M-V": 51.7, "PBE0-D3(BJ)": 54.7, "r²SCAN-D4": 54.4, "ωB97M(2)": 51.2, "CCSD(T)": 50.1}], "agreement": {"margin": 4.0, "all methods": {"on_each_member's_sign": {"agree": 8, "disagree": 0}, "on_each_pair's_order": {"agree": 26, "disagree": 1, "too_close_to_tell": 1}}, "PBE0-D3(BJ) against ωB97M-V": {"on_each_member's_sign": {"agree": 8, "disagree": 0}, "on_each_pair's_order": {"agree": 27, "disagree": 0, "too_close_to_tell": 1}, "mean_difference": 0.213, "mean_absolute_difference_as_percent_of_the_mean_size": 1.2, "mean_absolute_difference_in_changes_between_members_as_percent_of_their_mean_size": 5.8}, "r²SCAN-D4 against ωB97M-V": {"on_each_member's_sign": {"agree": 8, "disagree": 0}, "on_each_pair's_order": {"agree": 27, "disagree": 0, "too_close_to_tell": 1}, "mean_difference": -0.525, "mean_absolute_difference_as_percent_of_the_mean_size": 1.6, "mean_absolute_difference_in_changes_between_members_as_percent_of_their_mean_size": 7.8}, "ωB97M(2) against ωB97M-V": {"on_each_member's_sign": {"agree": 8, "disagree": 0}, "on_each_pair's_order": {"agree": 26, "disagree": 0, "too_close_to_tell": 2}, "mean_difference": 2.38, "mean_absolute_difference_as_percent_of_the_mean_size": 1.8, "mean_absolute_difference_in_changes_between_members_as_percent_of_their_mean_size": 4.7}, "CCSD(T) against ωB97M-V": {"on_each_member's_sign": {"agree": 8, "disagree": 0}, "on_each_pair's_order": {"agree": 26, "disagree": 1, "too_close_to_tell": 1}, "mean_difference": 3.0, "mean_absolute_difference_as_percent_of_the_mean_size": 2.5, "mean_absolute_difference_in_changes_between_members_as_percent_of_their_mean_size": 11.0}}}, {"quantity": "the length of the bond that breaks, in Å", "methods_and_checks": ["Relaxed in PBE0-D3(BJ), in the DFT code. On 33 measured gas-phase bond lengths, PBE0-D3(BJ) is off by a mean of 0.009 Å (0.5%), and passes the marks that were set beforehand."], "members": [{"member": "ScCl3(NH2Me)", "PBE0-D3(BJ)": 2.234}, {"member": "YCl3(NH2Me)", "PBE0-D3(BJ)": 2.404}, {"member": "LaCl3(NH2Me)", "PBE0-D3(BJ)": 2.582}, {"member": "BCl3(NH2Me)", "PBE0-D3(BJ)": 1.612}, {"member": "AlCl3(NH2Me)", "PBE0-D3(BJ)": 1.986}, {"member": "GaCl3(NH2Me)", "PBE0-D3(BJ)": 2.046}, {"member": "InCl3(NH2Me)", "PBE0-D3(BJ)": 2.272}, {"member": "SbCl3(NH2Me)", "PBE0-D3(BJ)": 2.594}]}]}